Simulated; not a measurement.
{"formula": "Ti7TaN8", "space_group": "Fm-3m", "property": "core-level shift in X-ray photoemission", "of": {"line": "Ta 4f", "reference": "tantalum, in space group 229"}, "method": {"name": "r²SCAN without spin–orbit coupling, with a core electron lifted to the Fermi level on one atom in a supercell of 64 atoms, and the valence electrons relaxed (ΔSCF). Our own script subtracts the reference crystal's result", "program": "VASP 6.6.1", "known_error": "In our tests on 43 lines of metals it missed the measured shifts by 0.3 eV on average, and Pd's and Pt's in intermetallics were about 0.6 too high."}, "notes": ["A positive shift is a higher binding energy than the reference's. The initial-state part is from the level's depth in the ground state, and the screening part is positive where the hole is screened less well than in the reference. Satellites, vibrations and surfaces are left out.", "The level's depth is from the crystal's own cell, and the screening part from two runs of the supercell with the same settings, with the hole and without. There the hole's atom is a species of its own, and the others may have softer PAW files.", "The reference was calculated at its measured structure."], "values": {"binding_energy_from_the_fermi_level_eV": 23.8, "binding_energy_shift_eV": 2.2, "initial_state_part_eV": 2.13, "screening_part_eV": 0.07, "counted_from": "the Fermi level", "reference_counted_from": "the Fermi level"}, "structure": {"cell": {"a": 8.513}, "sites": [["Ti", "4a", 0, 0, 0], ["Ti", "24d", 0, 0.25, 0.25], ["Ta", "4b", 0.5, 0.5, 0.5], ["N", "8c", 0.25, 0.25, 0.25], ["N", "24e", 0.2483, 0, 0]], "relaxed_in": "r²SCAN", "starting_structure": "an ordered model of a disordered alloy, made by putting other elements into a structure from the Materials Project or the Crystallography Open Database and relaxing it with the learned potential PET-OMat"}, "ground_state": {"method": "r²SCAN", "program": "our DFT code", "energy_above_hull_meV_per_atom": 30, "magnetic_order": "none"}, "run_times": {"this_property": ["VASP, r²SCAN ground state with its core levels, 2 runs: 19 s (1 atom, 23×23×23 k-mesh) and 2.3 min (16 atoms, 8×8×8 k-mesh) on 16 vCPUs (AMD EPYC).", "VASP, r²SCAN ΔSCF core-level binding energy from a ground state and a core-hole run, 2 runs: 5.0 min (27 atoms, 4×4×4 k-mesh) and 13 min (64 atoms, 54 k-points) on 16 vCPUs.", "Together these used 5.6 vCPU-hours.", "Its runs, timed or not, include those on its reference."]}}